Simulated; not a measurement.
{"what": "Modifying a surface, as before an etch: added HBr, on a rearranged form of bare β-Si₃N₄(0001)", "coverage": "4 HBr molecules in the cell, which is 2.7 per nm², or 4/3 for each (1×1) cell of the unreconstructed face", "series": "The coverage changes, through 1, 2, 4, 7, 9 and 14 in the cell.", "method": "Plane-wave PAW DFT in our DFT code, with a smooth cutoff centred on 570 eV, a Γ-centred 2×2 mesh, a dipole correction, and Gaussian smearing of 0.02 eV, extrapolated to zero. Slabs and gases were relaxed in r²SCAN+rVV10. RPBE, rev-vdW-DF2 and HSE06 are single points on the r²SCAN+rVV10 structures and lattice, and of those only rev-vdW-DF2 has dispersion. The cell keeps the untreated lattice, so a modified layer can be strained. Energies have no zero-point, thermal or spin–orbit terms, and none is a barrier. Each slab's energy had a search for lower electronic states, spin-polarised ones included (a lighter one in HSE06). Each gas is the lowest of a few shapes, in each functional's own lowest spin, which needn't be the measured ground state.", "starting_surface": "H₁₈N₆₀Si₄₅, over 149.9 Å². The slab was cut from the bulk crystal, with five atomic planes. Its lowest layers are held at the bulk's places, and their cut bonds are capped with H. Its top was annealed with the learned potential PET-MAD-S 1.6, and r²SCAN+rVV10 then chose among several forms. This is the cleaved face, whose threefold Si and twofold N atoms have states in the gap. The crystal's own narrow channels run straight through the slab, to its held back. All that, and any count in its name, describes the surface as it was first made. A further search with nothing added, on learned potentials and then in DFT, found a rearranged form, which is the start here. Its energy against the first, in eV a cell, is -1.51 in r²SCAN+rVV10, -1.93 in RPBE and -1.71 in rev-vdW-DF2. Back bonds broken: 3 Si–N. New ones: 9 Si–N. Pairs of tetrahedra that share an edge, which may be unusually reactive: 9, against 0 at first. Atoms other than H, N, O, S and halogens that lie over 1.2 Å from the first places that they best match: 3 Si (up to 2.2 Å). A real surface needn't have this form.", "search": "Basin hopping with short anneals, on the learned potentials PET-MAD-XS and PET-MAD-S (1.6), which have no spin, tried 6,790 structures, with the added atoms on the surface, in its bonds and beneath it. From the lowest, 400 more were tried on another learned potential. The lowest from a search that began on the surface as it was first made was a start and a candidate too. The lowest structures at a neighbouring coverage (after a further search) and with other added elements were also tried here, first on a learned potential. The structure shown was missed by this coverage's own search, and made from the lowest with another element in the added one's place. The surface's own atoms could move, but none was added or lost. A structure didn't count if a molecule had come off (but for a hydride that hydrogen bonds hold), if two like added atoms had bonded, if one lay among the held atoms, or if it stood over 6 Å above the starting top. DFT calculated 23 of them and relaxed 5, with PET-MAD-S choosing the optimiser's steps. The lowest in this cell needn't be the real surface's form, nor one that it can reach.", "known_errors": "This surface's values haven't been checked against measurements. On elemental metals, r²SCAN+rVV10 overbound 14 measured adatoms by a mean 12% of their bonds (0.41 eV), and RPBE erred by 5%. Against nine measured enthalpies of reactions among main-group gases, the bare electronic energies were off by a mean 2% (0.16 eV) in r²SCAN+rVV10, 8% in RPBE, 5% in rev-vdW-DF2 and 2% in HSE06. Against four of tungsten's fluorides, which also lack spin–orbit coupling, r²SCAN+rVV10 overbound by a mean 7% (0.9 eV). Removal energies haven't been checked against measurements, and aren't etch rates. They can jump by several eV between coverages, with how well the hole heals. Of about 1,600 whose remaining atoms another calculation also reached, a fifth were over 10% lower with the rest in its lowest known form. RPBE's removal energies can be far below the others'. In one test each on Si, TiN and HfO₂, relaxing the slabs in RPBE at its own volume raised them by 1, 5 and 19% (up to 0.65 eV), which closed under a fifth of that difference. A second search, twice as hard and from another seed, ended over 0.05 eV a cell above or below the first in 3 of 78 plain overlayers, and in 33 of 76 rebuilt layers. Those 33 differed by a median 3% of the mean reaction energy (0.04 eV), and four by over 10%. On the same structures and one k-point, VASP differed from our DFT code by a mean 0.7% in both 173 reaction energies (0.01 eV) and 100 removal energies (0.03 eV). Lower structures can still have been missed. A rebuilt layer's shift of levels depends on the structure that its search ended in, which all the methods share. In 76 such layers a second search moved it by a mean 22% (0.24 eV) in r²SCAN+rVV10, and by up to 2 eV, with a change of sign. It moved 78 plain overlayers' shifts by a mean 4%, and seven of those by 0.05 to 0.5 eV.", "lowest_structure_in_r²SCAN+rVV10": "Back bonds broken in the cell: 2. Added atoms that lie beneath a neighbour, other than H on N, O or a halogen: 0. Atoms other than H, N, O, S and halogens that lie over 1.2 Å from the starting places that they best match: 1 Si (up to 1.5 Å). Still whole: 0 of the 4 HBr. New bonds among the surface's own atoms: 1 Si–N.", "reaction_energies_eV (negative is downhill)": [{"reaction": "HBr(g) → HBr(surface, split or whole)", "mean_from_the_starting_surface": {"r²SCAN+rVV10": -3.49, "RPBE": -2.73, "rev-vdW-DF2": -3.19, "HSE06": -3.28}, "methods_on_its_sign": "they agree", "mean_from_2_to_4_in_the_cell": {"r²SCAN+rVV10": -3.28, "RPBE": -2.52, "rev-vdW-DF2": -2.95, "HSE06": -3.08}}], "taking_off_an_atom": {"about": "The energy to take one atom of the surface into the gas, alone or with ligands from within 5 Å. PET-MAD-S ranked up to 12 unlike atoms that have enough within that reach, mostly with only their own and the nearest others, and DFT relaxed what the easiest of those left behind. That had no further search, so each value is an upper bound on its reaction's energy in this cell. A lone atom was taken from a modified site. Bonds and moves are net changes, since a like atom can drop into the hole. Only these products were tried.", "from_this_surface": [{"leaves_as": "NH₃(g)", "its_unpaired_electrons_in_r²SCAN+rVV10": 0, "energy_eV": {"r²SCAN+rVV10": 9.61, "RPBE": 8.36, "rev-vdW-DF2": 8.85, "HSE06": 9.56}, "methods_on_the_sign": "they agree", "bonds_cut": {"Si–N": 3, "N–H": 3}, "net_bonds_gained_by_the_rest": {"Si–Si": 1, "Br–N": 1}, "its_ligands": "It had none of its 3 ligands, and took 3 from other atoms.", "atoms_tried": 2, "largest_move_of_the_rest_Å": 2.48, "with_the_rest_in_its_lowest_known_form": {"about": "Another calculation reached a lower structure of the remaining atoms, by taking NH₃ off the surface with added HBr (4 in the cell), in another structure of that surface. Getting there from this one may take several hops, which weren't calculated.", "energy_eV": {"r²SCAN+rVV10": 8.62, "RPBE": 7.42, "rev-vdW-DF2": 7.98, "HSE06": 8.88}}}]}, "the_modified_layer": {"about": "All in r²SCAN+rVV10, as means over each group. For the surface's own atoms, two numbers are the values before and after the modification. Bonds are judged by distance. A back bond joins two of the starting surface's atoms, other than H and terminal groups, and counts as broken once it's 25% longer or another atom has gone into it. ICOHP (more negative for a stronger covalent bond, and not a bond energy) and the bond order ICOBI come from our DFT code's own, still provisional projection, and compare only between bonds of the same elements. Bader's charges are left out where their basins are in doubt. Löwdin's depend on the projection, and show only trends.", "added_atoms": [{"atoms": "4 Br, bonded to 1 Si", "height_over_those_Å": 1.85, "Bader_charge_e": -0.72, "Löwdin_charge_e": -0.19, "Br–Si": {"length_Å": 2.225, "ICOHP_eV": -6.75, "ICOBI": 0.89}}, {"atoms": "4 H, bonded to 1 N", "height_over_those_Å": 0.64, "Bader_charge_e": 0.42, "Löwdin_charge_e": 0.34, "H–N": {"length_Å": 1.011, "ICOHP_eV": -8.74, "ICOBI": 0.84}}], "lowest_and_highest_added_atom_over_the_starting_top_Å": [0.8, 1.56], "mean_distance_to_the_nearest_like_added_atom_Å": {"H": 4.2, "Br": 4.23}, "the_surface's_atoms": [{"atoms": "2 N, bonded to 1 H of the added atoms", "rise_Å": 0.03, "Bader_charge_e": [-2.25, -1.98], "change_of_Löwdin_charge_e": 0.04, "back_bonds_an_atom": {"before": 2.0, "kept": 2.0}, "kept_back_bonds": {"to": "Si", "length_Å": [1.652, 1.75], "ICOHP_eV": [-10.5, -8.27], "ICOBI": [1.222, 0.869]}}, {"atoms": "1 N, bonded to 2 H of the added atoms", "rise_Å": 0.71, "Bader_charge_e": [-2.25, -1.64], "change_of_Löwdin_charge_e": 0.07, "back_bonds_an_atom": {"before": 2.0, "kept": 1.0, "broken": 1.0}, "kept_back_bonds": {"to": "Si", "length_Å": [1.681, 1.665], "ICOHP_eV": [-9.82, -9.27], "ICOBI": [1.058, 0.96]}}, {"atoms": "4 Si, bonded to 1 Br of the added atoms", "rise_Å": 0.27, "Bader_charge_e": [3.06, 3.09], "change_of_Löwdin_charge_e": -0.13, "back_bonds_an_atom": {"before": 3.2, "kept": 2.8, "broken": 0.5, "new": {"N": 0.2}}, "kept_back_bonds": {"to": "N", "length_Å": [1.725, 1.747], "ICOHP_eV": [-8.61, -7.83], "ICOBI": [0.936, 0.809]}}], "broken_back_bonds_in_the_cell": 2}, "levels_eV": {"about": "The edges are the highest filled and lowest empty levels on the mesh, from the vacuum over the top face. The whole slab's are often states of its untreated back, so the upper half's take only levels with a third or more of their weight above about the starting slab's middle, and can jump by 1 eV or more as a level crosses that share. They are a thin slab's, which may be surface states, and aren't the bulk's ionisation energy or electron affinity.", "edges": {"r²SCAN+rVV10": {"before": {"whole_slab": [-6.38, -3.11], "upper_half": [-6.38, -3.11]}, "after": {"whole_slab": [-6.1, -2.04], "upper_half": [-6.1, -2.04]}}, "HSE06": {"before": {"whole_slab": [-6.97, -2.82], "upper_half": [-6.97, -2.82]}, "after": {"whole_slab": [-6.71, -1.78], "upper_half": [-6.71, -1.78]}}}, "rise_of_the_vacuum_level_over_the_held_atoms'_potential": {"r²SCAN+rVV10": -0.41, "RPBE": -0.4, "rev-vdW-DF2": -0.44, "HSE06": -0.41}}, "other_structures": {"others_that_r²SCAN+rVV10_relaxed_to_within_0.01_to_0.2_eV_a_cell": 1, "some_with_other_sites_or_bonds (which needn't be the next lowest)": [{"r²SCAN+rVV10_energy_above_this_one_eV_a_cell": 0.02, "added_atoms": "4 Br bonded to 1 Si; 4 H bonded to 1 N. Broken bonds of the surface's own: 1."}, {"r²SCAN+rVV10_energy_above_this_one_eV_a_cell": 0.92, "added_atoms": "4 Br bonded to 1 Si; 4 H bonded to 1 N. Broken bonds of the surface's own: 0."}]}, "structure": {"about": "Relaxed in r²SCAN+rVV10, in Cartesian Å, and without its 60 deepest atoms.", "cell": [[13.158, 0.0, 0.0], [-6.579, 11.395, 0.0], [0.0, 0.0, 27.0]], "added": ["Br 1.95 9.21 11.05", "H 3.76 3.47 10.91", "Br 0.35 4.77 10.88", "Br 6.78 8.46 10.86", "Br 6.70 0.96 10.84", "H 2.86 4.80 10.47", "H 2.75 11.34 10.33", "H -3.80 7.50 10.29"], "others": ["N 3.59 4.17 10.20", "N 9.48 0.54 9.52", "N -3.62 8.12 9.51", "Si -5.13 8.98 9.10", "Si 8.00 1.40 9.09", "Si 1.08 8.75 9.03", "N -0.64 1.70 9.00", "Si 0.33 5.94 9.00", "N 6.07 5.52 8.99", "N -0.56 9.23 8.97", "N -4.80 10.66 8.96", "Si 4.67 4.41 8.96", "N 8.38 3.06 8.94", "N 1.59 7.06 8.91", "N -1.34 6.52 8.87", "Si -2.01 8.10 8.86", "Si 11.06 0.61 8.85", "N 5.53 10.65 8.70", "N 5.66 3.07 8.62", "Si 0.45 0.39 8.59", "Si 7.11 4.21 8.55", "N 4.41 7.76 7.82", "N 4.45 0.16 7.78", "N -2.22 3.89 7.71", "Si 5.32 9.29 7.65", "N 6.99 8.72 7.63", "Si 5.37 1.69 7.61", "N 7.02 1.08 7.61", "N 1.98 9.09 7.59", "Si -3.87 11.23 7.58", "Si 5.38 6.32 7.58", "Si 2.68 7.47 7.57", "Si -1.18 10.08 7.54", "Si -1.21 2.50 7.53", "N 0.19 5.07 7.53", "Si 9.26 3.57 7.53", "Si -1.51 5.43 7.51", "N 1.65 1.20 7.51", "N 8.29 4.99 7.48", "N 4.12 5.08 7.46", "N -2.35 8.82 7.35", "N 10.73 1.29 7.32", "N 4.70 2.44 6.15", "N 4.73 10.03 6.15", "N 2.20 3.75 6.13", "Si 1.46 2.19 6.12", "Si 1.18 5.15 6.12", "N 2.16 6.61 6.12", "Si 3.89 4.02 6.12", "N 6.32 6.24 6.11", "Si 8.03 5.97 6.11", "Si 1.51 9.82 6.11", "N -4.35 10.35 6.10", "N -0.24 2.47 6.10", "N -0.21 10.02 6.10", "Si 7.79 8.93 6.10", "N -1.99 6.24 6.09", "N 8.77 7.52 6.08", "Si 7.81 1.31 6.07", "N 8.76 2.75 6.06", "Si 10.50 0.19 6.05", "Si -2.72 7.82 6.05", "N 2.24 11.34 6.00"]}, "beyond_DFT": {"method": "The RPA is exact exchange and the random-phase approximation's correlation on PBEsol's orbitals, in our DFT code, as single points without spin on the r²SCAN+rVV10 structures, and rSE adds renormalised single excitations. The slabs have one shifted k-point, or 2×2 where that needed a large correction, and 10 Å or more of vacuum, and the response a cutoff of 200 eV, with our DFT code's own corrections for the mesh and that cutoff. A 2×2 mesh moved three such energies by at most 2%, and six with large corrections by 1 to 22% (about 0.02 eV at most). 400 eV moved three on Si(100) by about 1%. These values haven't been checked against measurements.", "k_mesh": "1×1", "reaction": "HBr(g) → HBr(surface, split or whole)", "mean_from_the_starting_surface_eV": {"RPA": -3.33, "RPA+rSE": -3.27}}, "run_times": ["r²SCAN+rVV10 relaxation of the starting surface in our DFT code, with other functionals' single points, 2 runs (123 atoms): 472 to 1,099 s each on 16 vCPUs (AMD EPYC, Intel Xeon).", "r²SCAN+rVV10 relaxations of a gas in our DFT code, with other functionals' single points, 2 runs (2 to 4 atoms): 56 to 320 s each on 8 vCPUs (AMD EPYC).", "relaxations with the treatment undone, on the learned potential PET-MAD-S (1.6): 49 s on 16 vCPUs (AMD EPYC 9755).", "HSE06 single points in our DFT code, from r²SCAN+rVV10's states, 2 runs (123 to 131 atoms): 32 to 81 s each on one H100.", "basin hopping on the learned potentials PET-MAD-XS and PET-MAD-S (1.6), 4 runs (131 atoms): 1,743 to 2,172 s each on 16 vCPUs (AMD EPYC, Intel Xeon).", "random changes to structures, with no calculation, 2 runs: 10 s each on 4 vCPUs (AMD EPYC).", "relaxations with a learned potential, and not DFT, 3 runs (131 atoms): 2 to 25 s each on one shared H100.", "r²SCAN+rVV10 relaxations of a coverage's candidates in our DFT code, with other functionals' single points, 2 runs (131 atoms): 388 to 1,536 s each on 16 vCPUs (AMD EPYC).", "r²SCAN+rVV10 relaxations of the surfaces that products leave behind, in our DFT code, with other functionals' single points (127 atoms): 730 s on 16 vCPUs (AMD EPYC 9755).", "the RPA on PBEsol's orbitals, in our DFT code, 2 runs (123 to 131 atoms): 64 to 67 s each on one H100.", "the RPA on PBEsol's orbitals, in our DFT code (2 atoms): 13 s on one H200."]}